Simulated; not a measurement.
{"formula": "LaF3", "space_group": "P-3c1", "property": "Seebeck coefficient against doping and temperature", "of": {"carriers": "electrons"}, "method": {"name": "Boltzmann equation at a constant relaxation time, on r²SCAN's bands with spin–orbit coupling", "program": "The DFT code and BoltzTraP2 26.3.1"}, "notes": ["BoltzTraP2 interpolated the bands from 46 k-points that symmetry leaves distinct, and misses further points near the edges by about 1 meV.", "Each mass is that of one parabolic band with as many electrons and the same conductivity or Seebeck coefficient.", "The values without an axis are for grains of all orientations side by side.", "While one sign of carrier conducts, the coefficient depends on how the relaxation time changes with energy, and not on its length. The second set of values has scattering in proportion to the density of states, which in doped crystals missed measurements by more, nearly always falling short, and sometimes had the wrong sign.", "Doping only moves the Fermi level in the static crystal's bands, which is crude at 10²¹ per cm³. Phonon drag and polarons are left out, and whether the crystal can be so doped or so heated isn't calculated.", "The remaining notes are on the crystal's structure and ground state.", "The gap of a halide in r²SCAN is typically 25 to 35% too narrow, by our tests."], "caution": "Some of these results are doubtful; see the notes after them.", "structure": {"cell": {"a": 7.184, "c": 7.35}, "sites": [["La", "6f", 0.3419, 0, 0.25], ["F", "2a", 0, 0, 0.25], ["F", "4d", "1/3", "2/3", 0.1828], ["F", "12g", 0.0562, 0.3678, 0.9187]], "relaxed_in": "r²SCAN", "starting_structure": "a measured one from the Crystallography Open Database"}, "values": {"net_doping_per_cm3": [1e+18, 1e+19, 1e+20, 1e+21], "seebeck_coefficient_microvolt_per_K": {"300 K": [-827, -629, -430, -230], "600 K": [-896, -697, -499, -300], "900 K": [-933, -734, -536, -337]}, "seebeck_coefficient_with_scattering_by_density_of_states_microvolt_per_K": {"300 K": [-806, -607, -408, -208], "600 K": [-876, -678, -480, -280], "900 K": [-915, -717, -518, -319]}, "seebeck_coefficient_by_axis_microvolt_per_K": {"a": {"300 K": [-822, -624, -425, -225], "600 K": [-887, -689, -490, -291], "900 K": [-924, -726, -527, -328]}, "c": {"300 K": [-955, -756, -558, -359], "600 K": [-982, -784, -586, -387], "900 K": [-993, -795, -596, -397]}}, "conductivity_over_relaxation_time_1e18_per_ohm_m_s": {"300 K": [0.0005, 0.005, 0.05, 0.46], "600 K": [0.00015, 0.0015, 0.015, 0.15], "900 K": [7.7e-05, 0.00077, 0.0077, 0.074]}, "conductivity_over_relaxation_time_by_axis_1e18_per_ohm_m_s": {"a": {"300 K": [0.00073, 0.0072, 0.072, 0.66], "600 K": [0.00021, 0.0021, 0.021, 0.2], "900 K": [0.0001, 0.001, 0.01, 0.097]}, "c": {"300 K": [5.5e-05, 0.00055, 0.0055, 0.056], "600 K": [4.1e-05, 0.00041, 0.0041, 0.04], "900 K": [2.9e-05, 0.00029, 0.0029, 0.028]}}, "fermi_level_above_the_conduction_band_bottom_eV": {"300 K": [-0.22, -0.16, -0.1, -0.04], "600 K": [-0.5, -0.38, -0.26, -0.14], "900 K": [-0.79, -0.61, -0.43, -0.25]}, "conductivity_mass_in_electron_masses": {"300 K": [56, 56, 57, 62], "600 K": [180, 180, 190, 190], "900 K": [370, 370, 370, 380]}, "seebeck_mass_in_electron_masses": {"300 K": [13, 13, 13, 12], "600 K": [11, 11, 11, 11], "900 K": [10, 10, 10, 9.8]}, "highest_power_factor_over_relaxation_time_1e10_W_per_m_K2_s": {"300 K": 2.4, "600 K": 1.3, "900 K": 0.85}, "doping_at_that_power_factor_per_cm3": {"300 K": 1e+21, "600 K": 1e+21, "900 K": 1e+21}, "seebeck_coefficient_at_that_power_factor_microvolt_per_K": {"300 K": -230, "600 K": -300, "900 K": -337}, "gap_of_these_bands_eV": 6.96}, "ground_state": {"method": "r²SCAN", "program": "dft", "energy_above_hull_meV_per_atom": 0, "magnetic_order": "none"}, "notes_on_the_results": {"notes": ["The electrons are so heavy that they may hop rather than move in bands, which the calculation assumes.", "The bands have a gap of 6.96 eV, against a gap of 7.06 eV without spin–orbit coupling. r²SCAN puts empty f bands too low and filled ones too high, so these results would be unreliable if the narrow f bands of La lay near a band edge, which this calculation doesn't tell.", "Within 0.3 eV of their bottom, the conduction bands have minima at Γ (one valley, shared by 2 bands), at Γ (one valley, shared by 2 bands, 0.06 eV higher), at K (one valley, 0.09 eV higher), at L (one valley, 0.10 eV higher) and further off at other points. Valleys with a barrier of under 15 meV between them count as one.", "The highest power factor is sought among the dopings of 10¹⁷ to 10²¹ per cm³ that give the coefficient the carriers' own sign, and leave the Fermi level within 0.5 eV of the gap. At 300, 600 and 900 K it is still rising at one of those limits."], "on_the_method": {"known_error": "In our only tests with gaps over 1 eV in r²SCAN, on three oxides and TiCoSb, whose gaps reach 2.2 eV, it fell short of all 14 measured coefficients, typically by a third."}}, "run_times": {"this_property": ["r²SCAN+SOC single point with band energies, 2 runs (24 atoms, 36 k-points): 21 s (bands at 20 k-points) and 48 s (bands at 58 k-points) on 16 vCPUs (AMD EPYC).", "BoltzTraP2, band interpolation and Boltzmann transport (24 atoms, 51 bands, 46 irreducible k-points): 10 s on 4 vCPUs (Intel Xeon).", "BoltzTraP2, band interpolation and search for valleys (24 atoms, 51 bands, 46 irreducible k-points): 4 s on 4 vCPUs (Intel Xeon).", "Together these used 19 vCPU-minutes."]}}